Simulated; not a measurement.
{"formula": "BaZnGaF7", "space_group": "P2_1/c", "property": "point defect", "of": {"defect": "Al on Zn's site"}, "method": {"name": "r²SCAN supercell at one k-point, searched from several starting structures in PBEsol, corrected for its size, and set against HSE06's band edges", "program": "VASP 6.6.1, with our DFT code for the band edges and the permittivity, and pydefect 0.10.1 for the correction"}, "notes": ["Charges from +1 to −1 were calculated, in a supercell of 80 atoms whose images lie 10.1 Å apart. There, at one mean-value k-point, away from Γ, VASP relaxed eleven defect structures with PBEsol, and then, with r²SCAN, the best at each charge that the defect held. A relaxation stops, often at its first step in the second functional, once it is predicted to gain under 4 meV more in the first or 8 meV in the second, and that gain is counted. One that runs out of steps may have up to 50 meV left. The size correction (after Kumagai and Oba) uses a static permittivity of 8.1 to 10.3 by axis.", "The remaining notes are on the crystal's structure and ground state.", "The gap of a halide in r²SCAN is typically 25 to 35% too narrow, by our tests."], "caution": "Some of these results are doubtful; see the notes after them.", "values": {"host_band_gap_eV": 7.4, "stable_charges": [1, 0, -1], "transition_levels": [{"charges": "+1/0", "above_valence_band_eV": 6.03, "below_conduction_band_eV": 1.38, "kind": "electron localised at the defect"}, {"charges": "0/-1", "above_valence_band_eV": null, "below_conduction_band_eV": null}], "formation_energy_with_fermi_level_at_valence_band_top_eV": {"+1": -4.86, "0": 1.16, "-1": 8.24}, "formation_energy_with_fermi_level_in_mid_gap_eV": -1.16, "growth_for_these_energies": {"favours_the_defect": "most", "chemical_potentials_from_elements_at_0_K_eV": {"Al": -3.78, "Zn": -0.01}, "in_equilibrium_with": ["elemental Ga", "solid BaGaF₅ from the Materials Project", "solid AlF₃ from the Materials Project", "solid BaAlF₅ from the Materials Project"]}, "unpaired_electrons": {"+1": 0, "0": 1, "-1": 0}, "capture_of_a_carrier": {"charge_before": 0, "captures": "hole", "zero_phonon_line_eV": 6.03, "relaxation_energy_eV": 2.73, "mean_phonon_energy_meV": 45, "huang_rhys_factor": 60.9, "classical_barrier_to_nonradiative_capture_eV": 1.0, "emission_peak_if_radiative_eV": 3.3, "emission_width_at_300_K_eV": 0.98}}, "structure": {"cell": {"a": 5.381, "b": 10.792, "c": 9.053, "beta": 94.91}, "sites": [["Ba", "4e", 0.2221, 0.1682, 0.0406], ["Zn", "4e", 0.1825, 0.5631, 0.1145], ["Ga", "4e", 0.31, 0.6204, 0.7388], ["F", "4e", 0.0152, 0.5209, 0.7254], ["F", "4e", 0.1106, 0.7329, 0.2096], ["F", "4e", 0.1509, 0.095, 0.5018], ["F", "4e", 0.2886, 0.5919, 0.5304], ["F", "4e", 0.3327, 0.6511, 0.9431], ["F", "4e", 0.4007, 0.2112, 0.7798], ["F", "4e", 0.4997, 0.5294, 0.2376]], "relaxed_in": "r²SCAN", "starting_structure": "a measured one from the Crystallography Open Database"}, "ground_state": {"method": "r²SCAN", "program": "our DFT code", "energy_above_hull_meV_per_atom": 0, "magnetic_order": "none"}, "notes_on_the_results": {"notes": ["Aligned by the mean electrostatic potential, HSE06's valence-band top lies 1.32 eV below r²SCAN's, and its conduction-band bottom 0.46 eV above r²SCAN's, whose gap is 5.62 eV with the supercell's settings. Unless it is said below, a deep level stays put while those edges move, so its depth changes by that edge's shift.", "At the level (+1/0) the electron is localised on a single Ga (one with 6 F neighbours). Its energy is taken from the orbital that it fills, in the distorted cell with that orbital empty, since r²SCAN would spread it out, and moves with the conduction-band bottom from r²SCAN to HSE06. The level (0/−1) isn't settled, since if the localised electron comes out too deep, it comes out too near the conduction band. The crossing (+1/−1) doesn't depend on that, and lies 6.55 eV above the valence-band top.", "At a charge of +1, it has 6 F at 1.79 to 1.85 Å, where Zn had 6 F at 1.99 to 2.08 Å. At a charge of −1, it has 6 F at 1.74 to 1.89 Å, where Zn had 6 F at 1.99 to 2.08 Å, and 2 F atoms have moved 0.7 to 0.8 Å off their sites. At a charge of 0 the defect has the localised electron. 54% of its orbital is on one Ga, with 30% in all on four F nearby. The Ga's 6 bonds to F, of 1.85 to 1.94 Å, lengthen by between 0.08 and 0.34 Å.", "At a charge of 0 the defect can capture a hole from the valence-band top, which frees 6.03 eV. The atoms then move, by 4.0 amu^½ Å in mass-weighted distance, and give 2.73 eV to phonons, so the emission peaks at 3.30 eV. Of that relaxation, 0.57 eV is the correction for the cell's size, mostly for the ions' polarisation beyond it. The motion and its forces are only those within the cell. By the forces that set off that motion, the phonons' mean energy is 45 meV, and so the Huang–Rhys factor is 61. That makes the band 0.82 eV wide at half its height in the cold, and 0.98 eV at 300 K. The two states' parabolas cross 1.00 eV up, which is the classical barrier to capture without light. Any error in HSE06's gap passes into these energies. Stiff modes rule the phonons' mean energy, so the Huang–Rhys factor is a lower bound. The hole is taken from its band's edge, though by this method it first traps itself in this crystal, by 1.51 eV, which would lower the zero-phonon line by as much. In our tests in GaN, this method's emission peaks were 0.15 to 0.9 eV too low.", "At a charge of −1 the extra electrons spread widely from each of the search's usual starting structures that settled in PBEsol, whose conduction band lies too low. So four distorted starting structures were relaxed again at a k-point where that band lies 0.73 eV higher. The lowest structure that kept those electrons localised was relaxed in r²SCAN at the usual k-point, and kept them there too.", "By this method an electron also traps itself in the perfect crystal, by 0.76 eV, so no more than the rest of its depth binds it to the defect.", "These numbers aren't settled, and are only for information. Counted from the valence-band top, the runs put the level (0/−1) at 7.07 eV.", "F₂ is taken as no richer than at 1000 K and 1 bar, and all else is at 0 K. With the Fermi level less than 4.86 eV above the valence-band top its energy is below zero, so it would form until it had pushed the Fermi level back.", "The charge 0 may not be stable, since its electron moves with a band edge that may lie far beyond HSE06's. Only the nearest neighbours are listed, so longer bonds may be left out. HSE06 often makes so wide a gap too narrow, by a few tenths of an eV or, in the widest, by over 2 eV, so levels may lie further from one edge or both than is given, and one just inside the true gap may be missed. The edges' error also passes into the formation energies of charged states, and of those with a shallow or localised carrier."], "on_the_method": {"known_error": "Twenty donors' levels were 0.15 eV from measured ones on average, but the seven deeper than 0.1 eV were 0.4 off and the worst 1.4; formation energies were 0.5 eV off for Schottky and Frenkel pairs, nearly all in halides, and a like calculation of neutral oxygen vacancies was 0.8 eV off."}}, "run_times": {"this_property": ["Our DFT code, r²SCAN single point (40 atoms, 24 k-points): 7 s on 16 vCPUs (AMD EPYC 9R45).", "Our DFT code, HSE06 single point with band energies (40 atoms, 12 k-points, bands at 1 k-point): 6.2 min on 16 vCPUs (Intel Xeon).", "Our DFT code, r²SCAN single point with band energies (40 atoms, 40 k-points, bands at 4 k-points): 14 s on 16 vCPUs (AMD EPYC).", "Our DFT code, r²SCAN DFPT Γ-point phonons, permittivity and Born charges with their ground state (40 atoms, 24 k-points, further k-points of its own for the field's response): 2.0 min on 16 vCPUs (AMD EPYC).", "pydefect, finite-size charge corrections, 16 runs: 2 to 3 s each on 4 vCPUs, summing to 37 s.", "Its runs, timed or not, include those on the perfect crystal, and any on an element, but not those behind its hull of competing phases."]}}